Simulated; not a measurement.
{"material": "amorphous SiO₂/largely crystalline HfO₂ with an oxide layer of 50% La and 50% Nb, at 10.9×10¹⁴ cations/cm²", "family": "thinner and thicker dipole layers between amorphous silica and largely crystalline hafnia", "design": {"dopant": "La", "codopant": "Nb", "share": 50, "cations": 12}, "added_cations_1e14_per_cm2": {"La": 5.44, "Nb": 5.44}, "method": "Learned potentials made this structure. NEP89 quenched the two films, and PET-MAD relaxed them, and then, with every mass set to 25 u, melted the middle of the stack at 5000 K, held it at 3200 K for 4.5 ps, cooled it to 1400 K in 9 ps and then to 100 K, and relaxed it. r²SCAN at 500 eV (PAW, Γ point, dipole correction) then relaxed it for up to 12 steps, towards 0.12 eV/Å. Atoms tagged 0 stayed where the potentials put them, and those tagged 2 moved as one body. The undoped stacks' and crystalline oxides' values were calculated beforehand in the DFT code, with the same PAW files. A threshold shift is the vacuum step of a blank, which is the same stack with a layer of HfO₂, less this stack's. The blank's layer has as many cations as this one. What HSE06 adds to the blank is taken from a blank with eight. No cell was tested for whether bonds still join the silica to the hafnia.", "check_against_measurements": "At this dose the method failed its check. With La, Al and Y, mean shifts from the blank were 0.37 V off, where predicting no shift gives 0.29, though the three came out in the measured order. From the stack with no layer, which wasn't the check's zero, they were 0.20 V off. The measured values were interpolated or scaled from other doses, and the other elements and quantities are unchecked at this one. Measured with La alone, in other stacks: −55 mV for each 10¹⁴/cm² (Suarez-Segovia et al., IEEE Electron Device Letters), and −0.35 V from a cap of unknown dose (Sato et al., VLSI Symposium 2008). No measured shift was compared for Nb.", "limits": "There is no silicon channel, gate metal or fixed charge, and the layer was put at the interface by hand. The potentials have no explicit long-range electrostatics. PET-MAD's energies favour large dipoles more than r²SCAN's do, so it probably exaggerates differences between layers. The slab's free faces can set its gap. The melt's height is fixed by an assumed volume for each oxide, which the added thickness mostly repeats.", "note": "This is one small glass. Its step scatters from glass to glass by 0.6 to 1.2 V, depending on the layer, so only the mean of many is a prediction. A state's shares are as the DFT code divides it among the atoms, and another division would give other shares.", "zero_of_the_shifts": "The blank only adds HfO₂ to HfO₂, which should shift nothing, yet its vacuum step lies 0.41 ± 0.05 V from that of the stack with no layer, for an unknown cause. So the zero of these shifts is unsure by about that much, and those from the blank were mostly more negative than the measured ones.", "threshold_shift_of_all_cells_V": {"mean": -0.447, "standard_error": 0.075, "cells": 128, "mean_from_the_stack_with_no_layer": -0.037}, "r2SCAN": {"vacuum_step_hafnia_less_silica_eV": -2.131, "slab_gap_eV": 3.516, "highest_filled_state_shares": {"O": 0.94, "Si": 0.03, "Hf": 0.0, "Nb": 0.01, "La": 0.03}, "lowest_empty_state_shares": {"O": 0.32, "Si": 0.0, "Hf": 0.05, "Nb": 0.6, "La": 0.02}, "threshold_shift_V": 0.661, "largest_force_left_eV_per_angstrom": 0.101, "dopants": {"La": {"effective_coordination_number": 6.13, "oxygen_bond_angstrom": 2.458, "share_of_its_oxygens_on_Si": 0.25, "share_of_its_oxygens_on_Hf": 0.41}, "Nb": {"effective_coordination_number": 4.33, "oxygen_bond_angstrom": 1.907, "share_of_its_oxygens_on_Si": 0.14, "share_of_its_oxygens_on_Hf": 0.43}}, "Si_O_Si_bridges": 43, "oxygens_on_one_Si": 10, "O_O_bonds": 0}, "structure_from_the_learned_potentials": {"cell_angstrom": [10.5, 10.5, 31.0], "elements": "O O O O O Si Si O Si Si Si O Si Si O O O Si O Si Si O O Si Si Si O O O O O Si O O O O O O O O Si O O O Si O O O O O O O O Si O O O Si Si O Si Si Si O Si O Si O O O O O Hf O O O Hf O Hf O O O O O O O Hf O O O Hf Hf O O O O Hf O O O O O O Hf Hf O Hf O Hf O O Hf O O Hf Hf O O Hf O Hf O Hf O Hf O Hf O O Hf O Hf O O Hf O O O O O O O Hf Hf O O O Nb O O Nb O O O O Nb Nb O O O O Nb O La La O O Nb O La La La O O O O O O La O", "tags": "101011000000111100101101001100010011001110100001010111001011010010110110211222221212112212212221212111111112222111222112211211122212121221211211111111111111111111111111111111111111", "positions_angstrom": [[10.002, 8.012, 11.075], [6.463, 9.793, 5.175], [8.561, 5.878, 12.17], [7.145, 3.904, 5.556], [4.607, 3.19, 11.133], [9.406, 0.807, 8.957], [5.062, 9.721, 6.013], [4.737, 3.018, 6.099], [2.286, 0.317, 6.093], [1.471, 7.931, 7.362], [6.609, 5.971, 8.448], [3.157, 4.156, 7.829], [1.743, 5.08, 11.842], [9.802, 6.976, 12.302], [1.179, 8.091, 8.947], [1.085, 3.644, 12.1], [5.326, 6.929, 8.074], [5.747, 4.28, 6.291], [1.976, 9.237, 15.761], [3.699, 2.698, 7.289], [0.588, 8.879, 10.227], [4.645, 9.243, 11.721], [3.79, 0.089, 5.457], [7.055, 2.069, 12.301], [8.681, 3.822, 6.124], [6.807, 9.943, 8.442], [10.213, 10.172, 9.775], [7.448, 3.465, 11.513], [4.597, 8.189, 5.903], [6.177, 4.528, 7.842], [0.676, 4.201, 8.468], [3.878, 2.166, 10.08], [8.748, 3.639, 7.744], [8.982, 10.395, 5.236], [3.141, 5.238, 12.646], [6.851, 5.747, 10.046], [1.889, 9.407, 6.804], [8.011, 6.479, 7.727], [9.774, 2.209, 9.686], [7.78, 0.694, 8.905], [2.134, 4.19, 9.108], [4.516, 2.015, 8.508], [8.385, 1.493, 13.018], [9.978, 0.842, 7.452], [9.97, 1.032, 5.836], [5.452, 10.163, 7.552], [8.366, 7.775, 5.413], [2.391, 2.76, 9.802], [2.732, 6.909, 7.109], [6.58, 0.993, 15.677], [0.962, 0.732, 5.229], [1.91, 1.235, 15.235], [3.509, 0.788, 10.833], [1.711, 10.285, 14.504], [9.45, 2.54, 5.477], [2.49, 1.681, 6.966], [6.337, 0.909, 11.403], [7.912, 9.303, 5.754], [6.173, 9.747, 11.391], [6.445, 9.237, 9.845], [9.066, 6.73, 6.468], [7.919, 4.941, 10.992], [4.341, 6.862, 6.764], [4.889, 5.607, 5.859], [3.206, 9.982, 11.737], [9.337, 5.275, 5.786], [9.75, 3.676, 8.993], [1.897, 9.248, 11.116], [0.046, 7.358, 6.798], [2.168, 5.33, 10.258], [9.234, 4.726, 10.076], [7.828, 9.237, 7.388], [9.583, 9.417, 24.285], [3.551, 3.82, 19.922], [10.342, 7.277, 16.314], [0.196, 0.667, 24.006], [6.915, 7.666, 25.376], [5.763, 2.417, 25.815], [4.324, 2.415, 24.296], [2.955, 9.408, 25.758], [1.612, 9.293, 21.301], [0.511, 5.917, 25.821], [2.575, 6.339, 16.112], [5.764, 5.92, 25.815], [6.32, 0.989, 20.989], [8.994, 2.469, 21.885], [6.915, 4.167, 25.381], [2.954, 5.911, 25.769], [3.994, 2.398, 22.067], [0.197, 4.165, 24.009], [9.58, 2.417, 24.288], [5.421, 9.5, 20.447], [2.918, 0.665, 23.81], [5.444, 4.165, 23.999], [2.955, 2.407, 25.774], [8.615, 4.932, 19.853], [9.582, 5.917, 24.284], [1.441, 2.214, 21.854], [0.511, 2.414, 25.825], [6.864, 9.218, 21.813], [9.552, 1.66, 16.01], [1.342, 6.222, 18.444], [9.429, 5.94, 22.094], [7.41, 4.459, 18.184], [0.116, 5.872, 19.959], [9.914, 9.819, 17.938], [2.795, 7.708, 21.73], [5.445, 7.663, 23.99], [4.326, 5.913, 24.295], [2.921, 7.653, 23.81], [8.202, 2.42, 25.753], [8.236, 7.689, 21.581], [6.777, 7.542, 19.844], [4.015, 5.796, 22.101], [1.663, 7.662, 25.395], [1.662, 4.162, 25.401], [8.171, 4.167, 23.796], [10.362, 4.053, 15.033], [5.44, 6.015, 20.577], [8.171, 0.671, 23.796], [6.912, 0.667, 25.379], [9.551, 2.485, 18.534], [2.685, 0.608, 21.571], [8.202, 9.417, 25.746], [2.52, 4.033, 21.618], [0.774, 4.017, 20.325], [8.052, 0.432, 21.779], [2.919, 4.154, 23.817], [0.512, 9.414, 25.822], [4.328, 9.413, 24.287], [3.986, 0.621, 19.954], [1.664, 0.663, 25.397], [9.252, 0.395, 20.182], [0.199, 7.667, 24.001], [7.998, 4.416, 21.736], [5.764, 9.417, 25.809], [8.203, 5.921, 25.748], [4.055, 9.527, 22.164], [8.173, 7.665, 23.793], [6.169, 3.963, 21.101], [9.796, 7.829, 20.068], [5.442, 0.667, 23.994], [10.429, 2.182, 20.297], [5.176, 2.463, 20.17], [9.323, 9.351, 22.243], [6.889, 6.16, 21.981], [5.97, 5.326, 13.01], [6.553, 8.003, 17.692], [0.233, 10.309, 13.854], [0.723, 6.206, 12.409], [0.262, 9.489, 19.473], [4.23, 7.728, 20.316], [7.396, 6.323, 17.221], [4.394, 2.328, 17.016], [5.965, 2.514, 13.479], [10.342, 3.165, 16.735], [5.658, 2.58, 15.581], [9.408, 7.628, 13.727], [6.328, 9.81, 18.7], [9.303, 4.679, 17.278], [1.598, 6.142, 21.334], [4.687, 4.17, 12.9], [1.617, 3.011, 17.408], [2.606, 0.771, 17.402], [8.767, 5.9, 15.254], [5.547, 5.192, 18.746], [4.872, 7.804, 17.255], [1.502, 7.578, 16.869], [6.9, 3.792, 16.234], [0.089, 2.247, 13.447], [7.959, 0.738, 17.708], [3.375, 4.674, 17.459], [1.776, 8.901, 18.474], [7.172, 9.181, 12.489], [4.269, 3.786, 14.792], [6.645, 2.623, 18.752], [1.291, 0.79, 19.672], [2.827, 10.228, 13.305], [8.4, 9.785, 14.218], [7.522, 8.954, 16.401]]}, "structure_after_r2SCAN": {"cell_angstrom": [10.5, 10.5, 31.0], "elements": "O O O O O Si Si O Si Si Si O Si Si O O O Si O Si Si O O Si Si Si O O O O O Si O O O O O O O O Si O O O Si O O O O O O O O Si O O O Si Si O Si Si Si O Si O Si O O O O O Hf O O O Hf O Hf O O O O O O O Hf O O O Hf Hf O O O O Hf O O O O O O Hf Hf O Hf O Hf O O Hf O O Hf Hf O O Hf O Hf O Hf O Hf O Hf O O Hf O Hf O O Hf O O O O O O O Hf Hf O O O Nb O O Nb O O O O Nb Nb O O O O Nb O La La O O Nb O La La La O O O O O O La O", "tags": "101011000000111100101101001100010011001110100001010111001011010010110110211222221212112212212221212111111112222111222112211211122212121221211211111111111111111111111111111111111111", "positions_angstrom": [[9.944, 7.938, 10.885], [6.463, 9.793, 5.175], [8.585, 5.826, 12.11], [7.145, 3.904, 5.556], [4.565, 3.263, 11.072], [9.384, 0.807, 8.942], [5.062, 9.721, 6.013], [4.737, 3.018, 6.099], [2.286, 0.317, 6.093], [1.471, 7.931, 7.362], [6.609, 5.971, 8.448], [3.157, 4.156, 7.829], [1.922, 5.21, 11.79], [9.832, 6.953, 12.146], [1.198, 8.092, 8.929], [1.525, 3.719, 12.183], [5.326, 6.929, 8.074], [5.747, 4.28, 6.291], [1.7, 9.342, 15.482], [3.699, 2.698, 7.289], [0.557, 8.876, 10.166], [4.582, 9.154, 11.505], [3.79, 0.089, 5.457], [6.918, 2.026, 12.174], [8.681, 3.822, 6.124], [6.807, 9.943, 8.442], [10.18, 10.178, 9.765], [7.362, 3.441, 11.419], [4.597, 8.189, 5.903], [6.177, 4.528, 7.842], [0.676, 4.201, 8.468], [3.856, 2.185, 10.061], [8.748, 3.639, 7.744], [8.982, 10.395, 5.236], [3.346, 5.58, 12.492], [6.847, 5.752, 10.041], [1.889, 9.407, 6.804], [8.011, 6.479, 7.727], [9.79, 2.201, 9.698], [7.761, 0.717, 8.898], [2.141, 4.199, 9.089], [4.516, 2.015, 8.508], [8.268, 1.443, 12.816], [9.978, 0.842, 7.452], [9.97, 1.032, 5.836], [5.452, 10.163, 7.552], [8.366, 7.775, 5.413], [2.356, 2.757, 9.771], [2.732, 6.909, 7.109], [6.235, 0.852, 15.422], [0.962, 0.732, 5.229], [1.74, 1.329, 14.828], [3.465, 0.811, 10.804], [1.615, 10.344, 14.172], [9.45, 2.54, 5.477], [2.49, 1.681, 6.966], [6.2, 0.86, 11.282], [7.912, 9.303, 5.754], [6.114, 9.688, 11.306], [6.496, 9.165, 9.798], [9.066, 6.73, 6.468], [7.894, 4.902, 10.945], [4.341, 6.862, 6.764], [4.889, 5.607, 5.859], [3.192, 9.95, 11.622], [9.337, 5.275, 5.786], [9.761, 3.663, 8.972], [1.842, 9.254, 11.065], [0.046, 7.358, 6.798], [2.229, 5.379, 10.18], [9.241, 4.679, 10.083], [7.828, 9.237, 7.388], [9.206, 9.377, 23.678], [3.284, 3.933, 19.364], [10.007, 7.28, 16.004], [-0.181, 0.627, 23.398], [6.537, 7.626, 24.769], [5.386, 2.377, 25.208], [3.947, 2.375, 23.689], [2.578, 9.368, 25.151], [1.256, 9.284, 20.836], [0.134, 5.877, 25.214], [2.18, 6.389, 15.495], [5.387, 5.88, 25.208], [5.958, 0.982, 20.301], [8.643, 2.418, 21.348], [6.538, 4.128, 24.774], [2.577, 5.872, 25.162], [3.626, 2.362, 21.441], [-0.181, 4.125, 23.402], [9.203, 2.377, 23.681], [5.006, 9.566, 19.853], [2.541, 0.625, 23.203], [5.066, 4.125, 23.392], [2.578, 2.367, 25.167], [8.386, 4.817, 19.335], [9.205, 5.877, 23.677], [1.076, 2.219, 21.359], [0.134, 2.374, 25.218], [6.5, 9.163, 21.126], [9.339, 1.464, 15.586], [1.182, 6.142, 17.913], [9.052, 5.894, 21.534], [7.261, 4.388, 17.66], [-0.161, 5.797, 19.317], [9.823, 9.791, 17.445], [2.472, 7.682, 21.11], [5.068, 7.623, 23.383], [3.949, 5.873, 23.688], [2.544, 7.613, 23.202], [7.825, 2.381, 25.146], [7.87, 7.602, 20.956], [6.568, 7.289, 19.207], [3.661, 5.763, 21.521], [1.286, 7.622, 24.788], [1.284, 4.122, 24.794], [7.794, 4.127, 23.189], [9.973, 3.892, 14.476], [5.098, 5.896, 19.958], [7.794, 0.631, 23.189], [6.535, 0.628, 24.772], [9.303, 2.447, 18.011], [2.344, 0.657, 21.015], [7.825, 9.378, 25.139], [2.211, 4.029, 21.03], [0.516, 3.969, 19.746], [7.651, 0.386, 21.169], [2.542, 4.115, 23.21], [0.135, 9.375, 25.215], [3.951, 9.373, 23.68], [3.624, 0.626, 19.323], [1.286, 0.623, 24.79], [8.918, 0.361, 19.631], [-0.178, 7.628, 23.394], [7.634, 4.352, 21.158], [5.386, 9.377, 25.202], [7.826, 5.881, 25.141], [3.699, 9.519, 21.57], [7.796, 7.625, 23.186], [5.847, 3.862, 20.466], [9.48, 7.73, 19.489], [5.064, 0.627, 23.387], [10.1, 2.167, 19.803], [4.865, 2.49, 19.305], [8.936, 9.296, 21.627], [6.506, 6.075, 21.4], [6.094, 5.256, 13.109], [6.266, 7.856, 17.172], [0.236, 10.349, 13.342], [0.759, 6.219, 12.27], [-0.006, 9.403, 19.061], [3.962, 7.686, 19.746], [7.117, 6.184, 16.66], [4.202, 2.354, 16.956], [5.815, 2.483, 13.332], [10.074, 3.067, 16.203], [5.488, 2.486, 15.395], [9.424, 7.656, 13.519], [5.986, 9.65, 18.148], [9.18, 4.671, 16.818], [1.246, 6.144, 20.742], [4.676, 4.274, 12.82], [1.339, 3.033, 16.877], [2.288, 0.796, 17.053], [8.45, 5.824, 14.755], [5.311, 4.981, 18.154], [4.599, 7.575, 16.698], [1.192, 7.578, 16.422], [6.895, 3.623, 15.741], [0.026, 2.238, 12.864], [7.785, 0.588, 17.322], [3.094, 4.752, 16.847], [1.528, 8.747, 18.188], [7.071, 9.127, 12.428], [4.111, 3.793, 14.638], [6.541, 2.524, 18.171], [0.983, 0.778, 19.224], [2.905, 10.164, 13.203], [8.455, 9.781, 14.024], [7.34, 8.842, 15.985]]}, "run_times": ["melt and quench of 2 cells with the learned potential PET-MAD, 64 runs (180 atoms): 2,250 to 5,180 s each on 4 vCPUs (AMD EPYC, Intel Xeon).", "r²SCAN relaxation, 128 runs (180 atoms): 137 to 967 s each on 16 vCPUs (AMD EPYC, Intel Xeon).", "HSE06 single point, 4 runs (180 atoms): 591 to 1,078 s each on 16 vCPUs (AMD EPYC, Intel Xeon)."]}